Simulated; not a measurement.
{"formula": "RbNa2TlBr6", "space_group": "R3", "property": "effective masses", "method": {"name": "r²SCAN+rVV10 without spin–orbit coupling or phonons, as the bare bands' conductivity masses, averaged over each edge's carriers at 300 K", "program": "The DFT code and BoltzTraP2 26.3.1"}, "notes": ["A carrier's mass is the harmonic mean over directions.", "The distance to the next band is the least at one k-point, among the states within 0.1 eV of the edge.", "A density-of-states mass gives the effective density of states at 300 K, and can lie under the conductivity mass where a band isn't parabolic.", "Spin–orbit coupling on its heavy atoms can change the masses markedly.", "Coordinates of k are in the reciprocal axes of the conventional cell.", "The remaining notes are on the crystal's structure and ground state.", "The gap of a halide in r²SCAN+rVV10 is typically 25 to 35% too narrow, by our tests.", "With spin–orbit coupling a gap in r²SCAN+rVV10 is usually too narrow, so it needn't be nearer the real one than the gap without."], "caution": "Some of these results are doubtful; see the notes after them.", "structure": {"cell": {"a": 7.443, "c": 20.362}, "sites": [["Rb", "3a", 0, 0, 0], ["Na", "3a", 0, 0, 0.1986], ["Na", "3a", 0, 0, 0.7188], ["Tl", "3a", 0, 0, 0.529], ["Br", "9b", 0.0205, 0.3509, 0.1219], ["Br", "9b", 0.0907, 0.7437, 0.2823]], "relaxed_in": "r²SCAN+rVV10", "starting_structure": "a calculated one from the Alexandria database"}, "values": {"electron_mass_mₑ": 1.2, "electron_masses_by_direction_mₑ": {"in the ab plane": 1.0, "along c": 1.8}, "electron_density_of_states_mass_mₑ": 1.0, "effective_density_of_conduction_states_at_300_K_per_cm3": 2.6e+19, "conduction_bottom_at": "Γ", "distance_to_the_next_conduction_band_eV": 3.71, "hole_mass_mₑ": 6.7, "hole_masses_by_direction_mₑ": {"in the ab plane": 4.8, "along c": 28}, "hole_density_of_states_mass_mₑ": 16, "effective_density_of_valence_states_at_300_K_per_cm3": 1.6e+21, "valence_top_at": "zone-boundary point k = (0, 0.5, 1)", "distance_to_the_next_valence_band_eV": 0.0}, "ground_state": {"method": "r²SCAN+rVV10", "program": "dft", "energy_above_hull_meV_per_atom": 46, "magnetic_order": "none"}, "notes_on_the_results": {"on_the_method": {"known_error": "We have no test on bands as narrow as its holes', whose masses depend strongly on the functional, and whose real carriers often hop as small polarons."}}, "run_times": {"this_property": ["r²SCAN+rVV10 single point with band energies (10 atoms, 3×3×3 k-mesh, bands at 35 k-points): 12 s on 4 vCPUs (Intel Xeon).", "r²SCAN+rVV10 single point with band energies, 4 runs (10 atoms, 3×3×3 k-mesh): from 8 s (bands at 55 k-points) to 41 s (bands at 320 k-points) on 16 vCPUs (Intel Xeon), summing to 91 s.", "BoltzTraP2, band interpolation and Boltzmann transport (10 atoms, 9 bands, 318 irreducible k-points): 6 s on 4 vCPUs (Intel Xeon).", "Together these used 25 vCPU-minutes."]}}